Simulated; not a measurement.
{"formula": "KLiBeF4", "space_group": "P6_3", "property": "Bader charges", "method": {"name": "r²SCAN, with Bader's analysis of the density", "program": "our DFT code", "known_error": "In our tests on over 100 crystals, our DFT code's and VASP's mean charges of an element differed by 0.01 e in the median, and by about 0.3 e at most, in perchlorates, where our DFT code's match a calculation with all the electrons."}, "notes": ["A Bader charge is not an oxidation state: in a salt it's usually smaller, and in an alloy it also counts how the atoms share the space.", "Our own script averages the atoms' charges, and gives any maximum of the density on a bond between two like atoms of a non-metal or metalloid to those atoms.", "The remaining notes are on the crystal's structure and ground state.", "The gap of a halide in r²SCAN is typically 25 to 35% too narrow, by our tests."], "values": {"mean_charges_e": {"K": 0.91, "Li": 0.91, "Be": 1.78, "F": -0.9}, "mean_basin_volumes_Å3": {"K": 19.7, "Li": 2.9, "Be": 1.3, "F": 16.4}}, "structure": {"cell": {"a": 5.016, "c": 8.602}, "sites": [["K", "2a", 0, 0, 0], ["Li", "2b", "1/3", "2/3", 0.1949], ["Be", "2b", "1/3", "2/3", 0.8028], ["F", "2b", "1/3", "2/3", 0.9832], ["F", "6c", 0.0395, 0.6654, 0.7472]], "relaxed_in": "r²SCAN", "starting_structure": "a calculated one from the Materials Project"}, "ground_state": {"method": "r²SCAN", "program": "our DFT code", "energy_above_hull_meV_per_atom": 0, "magnetic_order": "none"}, "notes_on_the_results": {"notes": ["The basins leave out 5% of the cell, where the density is under 0.001 electrons per bohr³."]}, "run_times": {"this_property": ["Our DFT code, r²SCAN single point with Bader charges (14 atoms, 320 k-points): 13 s on 4 vCPUs (AMD EPYC)."]}}